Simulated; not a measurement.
{"formula": "HgZnO2", "space_group": "Pna2_1", "property": "relaxed structure and formation energy", "method": {"name": "r²SCAN", "program": "dft", "known_error": "On oxides and halides in our tests, it missed measured formation enthalpies by 0.07 eV per atom and volumes by 1% on average. Its competing phases and elements may have used any of our builds. Put on one zero, their energies agreed within 0.13 meV per atom in nine of ten, but about one magnetic run in fifty ended in another state."}, "notes": ["A learned potential took the relaxation's first steps, and DFT finished it. No distortion of lower symmetry was looked for, except any that an order of spins or orbitals brings, so the crystal may be unstable against one.", "The values with spin–orbit coupling rest on a further run, with no atom moved. All the others leave it out.", "The hull is built from a list of measured and predicted phases of these elements, in the same method. Most of those were relaxed by a learned potential and then loosely by DFT, which in a few left the potential's cell as it was.", "A label such as O1 counts that element's sites, in the structure's order.", "The formation energy is relative to solid Hg, hcp Zn and O₂ molecules.", "The gap of an oxide of Zn, Cd, In or tetravalent Sn in r²SCAN is often half the real one."], "values": {"formation_energy_eV_per_atom": -0.932, "energy_above_hull_meV_per_atom": 87, "cohesive_energy_eV_per_atom": 2.84, "band_gap_eV": 1.44, "gap_is_direct": false, "least_direct_gap_eV": 1.68, "density_g_per_cm3": 7.8, "volume_Å3_per_atom": 15.86, "magnetic_order": "none", "formation_energy_with_spin_orbit_eV_per_atom": -0.936, "band_gap_with_spin_orbit_eV": 1.45, "least_direct_gap_with_spin_orbit_eV": 1.7, "dimensions_of_bonding": 3, "is_polar": true, "nearest_neighbours_Å": {"Zn–O": 1.93, "Hg–O": 2.01}, "neighbours": {"Hg": "3 O (1 at 2.01, 1 at 2.02 and 1 at 2.86 Å, the nearest two 167° apart) [HgO₃, with angles of 73, 105 and 167°; 1 more O at 2.97 Å]", "Zn": "4 O at 1.93 to 1.99 Å [ZnO₄ tetrahedron, angles 99 to 116°]", "O1": "2 Zn at 1.93 and 1.99 Å and 1 Hg at 2.02 Å", "O2": "2 Zn at 1.94 and 1.98 Å and 2 Hg at 2.01 and 2.86 Å"}, "shortest_distances_of_other_pairs_Å": {"Hg–Zn": 3.03, "Hg–Hg": 3.44, "Zn–Zn": 3.47}, "lowest_mixture_of_other_formulas": [{"formula": "HgO", "space_group": "Pnma", "share_of_atoms": 0.5, "formation_energy_eV_per_atom": -0.403, "structure_is_from": "the Materials Project"}, {"formula": "ZnO", "space_group": "P6_3mc", "share_of_atoms": 0.5, "formation_energy_eV_per_atom": -1.636, "structure_is_from": "the Materials Project"}], "energy_above_that_mixture_meV_per_atom": 87}, "structure": {"cell": {"a": 5.947, "b": 7.031, "c": 6.069}, "sites": [["Hg", "4a", 0.0263, 0.1271, 0], ["Zn", "4a", 0.065, 0.3777, 0.4041], ["O", "4a", 0.017, 0.4057, 0.0816], ["O", "4a", 0.1072, 0.8523, 0.9519]], "relaxed_in": "r²SCAN", "before_relaxation": {"source": "a calculated one from the Alexandria database", "space_group": "Pna2_1", "cell": {"a": 6.135, "b": 7.018, "c": 6.411}, "sites": [["Hg", "4a", 0.0277, 0.1276, 0], ["Zn", "4a", 0.0634, 0.3798, 0.3916], ["O", "4a", 0.0057, 0.4105, 0.0826], ["O", "4a", 0.1119, 0.8539, 0.9253]]}}, "notes_on_the_results": {"notes": ["Through its 3 O, Hg shares an edge with 1 Zn, and corners with 2 Hg (Hg–O–Hg 91°) and 4 Zn. Through its 4 O, Zn shares an edge with 1 Hg, and corners with 4 Hg and 4 Zn (Zn–O–Zn 125 to 132°).", "Another structure of this formula, one built by analogy with a form of HgCdO₂, in space group R-3m, lies 29 meV per atom below the crystal. That structure has a formation energy of −0.961 eV per atom and 13.4 Å³ per atom, and is listed with 4 atoms in its primitive cell. On its own mesh of k-points, that structure's gap is 1.1 eV in r²SCAN.", "No moments survive from a start with parallel spins.", "The band gap is indirect, from a point near k = (0.13, 0.5, 0.21) to Γ. The least direct gap lies at Γ. Here k is in the reciprocal axes of the conventional cell."]}, "run_times": {"relaxation_and_ground_state": ["The learned potential PET-MAD, first guess at the structure, which DFT may not use (16 atoms): 18 s on 4 vCPUs (AMD EPYC).", "r²SCAN single point, 3 runs (16 atoms): from 13 s (36 k-points) to 28 s (150 k-points) on 4 vCPUs (AMD EPYC), summing to 67 s.", "r²SCAN relaxation (16 atoms, 36 k-points, 7 steps): 32 s on 4 vCPUs (AMD EPYC).", "r²SCAN single point with band energies (16 atoms, 36 k-points, bands at 73 k-points): 14 s on 16 vCPUs (AMD EPYC).", "r²SCAN single point with band energies, 2 runs (16 atoms, 36 k-points): 20 s (bands at 17 k-points) and 26 s (bands at 31 k-points) on 4 vCPUs (AMD EPYC).", "r²SCAN+SOC single point with band energies (16 atoms, 36 k-points, bands at 15 k-points): 18 s on 16 vCPUs (AMD EPYC).", "Together these used 19 vCPU-minutes."]}}